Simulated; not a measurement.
{"formula": "CH5SeSBr3", "space_group": "P1", "property": "Bader charges", "method": {"name": "r²SCAN+rVV10, with Bader's analysis of the density", "program": "our DFT code", "known_error": "In our tests on over 100 crystals, our DFT code's and VASP's mean charges of an element differed by 0.01 e in the median, and by about 0.3 e at most, in perchlorates, where our DFT code's match a calculation with all the electrons."}, "notes": ["Sites are numbered by element in the order of the structure's list, and are given only where an element's atoms differ by 0.05 e or more.", "A Bader charge is not an oxidation state: in a salt it's usually smaller, and in an alloy it also counts how the atoms share the space.", "Our own script averages the atoms' charges, and gives any maximum of the density on a bond between two like atoms of a non-metal or metalloid to those atoms."], "caution": "The crystal's structure or ground state is in some doubt; see the notes after the results.", "values": {"mean_charges_e": {"C": -0.15, "H": 0.12, "Se": 0.36, "S": 0.24, "Br": -0.35}, "charges_of_unlike_sites_e": {"H1": 0.12, "H2": 0.1, "H3": 0.11, "H4": 0.15, "H5": 0.16, "H6": 0.16, "H7": 0.15, "H8": 0.1, "H9": 0.09, "H10": 0.11, "Se1": 0.39, "Se2": 0.33, "Br1": -0.22, "Br2": -0.39, "Br3": -0.5, "Br4": -0.47, "Br5": -0.34, "Br6": -0.21}, "mean_basin_volumes_Å3": {"C": 10.9, "H": 5.6, "Se": 24.9, "S": 22.8, "Br": 35.6}}, "structure": {"cell": {"a": 5.115, "b": 8.326, "c": 9.109, "alpha": 88.08, "beta": 89.08, "gamma": 89.94}, "sites": [["C", "1a", 0, 0, 0], ["C", "1a", -0.0092, 0.5841, 0.2732], ["H", "1a", -0.0058, 0.5171, 0.1729], ["H", "1a", 0.1665, 0.6564, 0.2822], ["H", "1a", 0.1711, 1.0755, 0.0129], ["H", "1a", 0.1974, 0.025, 0.7563], ["H", "1a", 0.1816, 0.3477, 0.3773], ["H", "1a", 0.7881, 0.3482, 0.3755], ["H", "1a", 0.8092, 0.0263, 0.7576], ["H", "1a", 0.816, 0.658, 0.2808], ["H", "1a", 1.0062, 0.8948, 0.0736], ["H", "1a", 0.8218, 0.0688, 0.0173], ["Se", "1a", 0.5241, 0.4733, 0.8383], ["Se", "1a", 0.464, 0.9546, 0.3698], ["S", "1a", -0.0173, 0.4445, 0.4293], ["S", "1a", 0.0017, 0.9265, 0.8143], ["Br", "1a", 0.0049, 1.0035, 0.4242], ["Br", "1a", 0.5016, 0.7198, -0.0105], ["Br", "1a", 0.4864, 0.2492, 0.2163], ["Br", "1a", 0.5055, 0.21, 0.6775], ["Br", "1a", 0.4818, 0.7149, 0.5375], ["Br", "1a", 0.9775, 0.4199, 0.8917]], "relaxed_in": "r²SCAN+rVV10", "starting_structure": "a calculated one from the Alexandria database"}, "ground_state": {"method": "r²SCAN+rVV10", "program": "our DFT code", "energy_above_hull_meV_per_atom": 24, "magnetic_order": "none"}, "notes_on_the_results": {"notes": ["The remaining notes are on the crystal's structure and ground state.", "The crystal's relaxation moved far from the starting structure.", "In r²SCAN+rVV10, a gap as narrow as this crystal's is often half the real one, or less."]}, "run_times": {"this_property": ["Our DFT code, r²SCAN+rVV10 single point with Bader charges (22 atoms, 224 k-points): 52 s on 16 vCPUs (Intel Xeon)."]}}